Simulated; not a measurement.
{"formula": "Ba2CoO4", "space_group": "P2_1/c", "property": "dielectric response", "method": {"name": "r²SCAN+U (U = 2.3 eV on Co) finite displacements for the vibrations and the Born charges, by forces and Berry phases, and HSE06 perturbation theory for the electronic permittivity, at 0 K, in its magnetic order", "program": "dft", "known_error": "In our tests of this method on magnetic insulators in which HSE06 gave a value, most of them with a U, the electronic permittivity was typically 5% from the measured one (12 crystals, whose mean errors reached 10%), and the static one typically 7% (15, many measured at room temperature, whose mean errors reached 21%)."}, "notes": ["Perturbation theory here doesn't take r²SCAN with spin, so the electronic permittivity is HSE06's, on the same structure.", "The indices and the reflectance, at normal incidence, hold well below the gap and above the vibrations, and the polarisability is by Clausius and Mossotti's relation. A single permittivity is a mean over directions, and the single index and the reflectance follow from the mean electronic permittivity. The principal indices are listed lowest first, and the birefringence is their spread.", "Tensors have x along a and y in the plane of a and b, and a Born tensor is that of the atom at its site's listed position, with a row for each direction of the field. An element's sites are numbered in the structure's order.", "The listed frequencies are harmonic, at Γ and transverse, with each degenerate set given once. Stability away from Γ wasn't calculated.", "The remaining notes are on the crystal's structure and ground state.", "In our tests on oxides, the gap in r²SCAN with a U missed measured ones by 0.5 eV on average, and was about as often too wide as too narrow.", "r²SCAN+U can choose the wrong magnetic order, or give one to a crystal that really has none."], "values": {"static_permittivity": 17.1, "electronic_permittivity": 4.12, "ionic_permittivity": 13.0, "refractive_index": 2.03, "principal_refractive_indices": [1.978, 2.047, 2.063], "birefringence": 0.085, "reflectance_below_the_gap": 0.115, "electronic_polarisability_Å3_per_formula_unit": 14.5, "static_permittivity_tensor": [[17.4, 0, -2.2], [0, 14.0, 0], [-2.2, 0, 20.0]], "electronic_permittivity_tensor": [[4.17, 0, 0.08], [0, 4.25, 0], [0.08, 0, 3.94]], "born_charges_e": [{"site": "Ba1", "mean": 2.95, "tensor": [[2.98, 0.19, -0.12], [-0.1, 2.64, -0.04], [0.13, 0.14, 3.24]]}, {"site": "Ba2", "mean": 2.82, "tensor": [[2.68, 0.11, 0.21], [0.09, 3.44, -0.03], [-0.13, 0.08, 2.35]]}, {"site": "Co", "mean": 2.25, "tensor": [[2.39, -0.02, 0.03], [0.04, 2.37, 0.05], [0.12, -0.06, 1.99]]}, {"site": "O1", "mean": -2.05, "tensor": [[-2.66, -0.53, 0.41], [-0.4, -1.89, 0.29], [0.38, 0.14, -1.59]]}, {"site": "O2", "mean": -2.01, "tensor": [[-1.66, 0.16, 0.21], [0.12, -1.75, -0.49], [0.2, -0.39, -2.61]]}, {"site": "O3", "mean": -1.93, "tensor": [[-1.17, 0.15, 0.05], [0.26, -3.25, 0.18], [0.1, 0.06, -1.38]]}, {"site": "O4", "mean": -2.04, "tensor": [[-2.55, -0.3, -0.79], [-0.21, -1.56, -0.4], [-0.8, -0.1, -2.0]]}], "infrared_active_frequencies_cm-1": [52, 57, 67, 75, 84, 99, 99, 107, 111, 118, 128, 133, 140, 154, 158, 160, 165, 171, 177, 186, 196, 265, 269, 279, 288, 293, 304, 310, 311, 333, 345, 612, 631, 632, 650, 673, 675, 712, 713], "permittivity_that_each_adds": [0.01, 0.84, 0.04, 2.8, 0.01, 0.12, 0.26, 0.0, 1.29, 0.0, 1.43, 0.38, 0.28, 1.18, 0.73, 0.21, 0.94, 0.98, 0.03, 0.01, 0.0, 0.0, 0.01, 0.01, 0.2, 0.02, 0.15, 0.05, 0.06, 0.15, 0.02, 0.22, 0.0, 0.25, 0.16, 0.04, 0.1, 0.0, 0.01], "other_optical_frequencies_cm-1": [48, 54, 68, 73, 74, 86, 86, 93, 93, 101, 114, 114, 122, 141, 146, 147, 154, 160, 160, 167, 171, 186, 186, 192, 264, 281, 289, 291, 308, 315, 320, 326, 342, 351, 595, 609, 637, 637, 667, 682, 708, 710], "highest_polar_longitudinal_frequency_cm-1": 737}, "structure": {"cell": {"a": 5.993, "b": 7.627, "c": 11.764, "beta": 117.89}, "sites": [["Ba", "4e", 0.0395, 0.0039, 0.3085], ["Ba", "4e", 0.3195, 0.1518, 0.0802], ["Co", "4e", 0.3369, 0.7233, 0.0813], ["O", "4e", 0.1382, 0.6729, 0.6379], ["O", "4e", 0.2348, 0.683, 0.4233], ["O", "4e", 0.2964, 0.0076, 0.5754], ["O", "4e", 0.3397, 0.2198, 0.821]], "relaxed_in": "r²SCAN+U (U = 2.3 eV on Co)", "starting_structure": "a calculated one from the Materials Project"}, "ground_state": {"method": "r²SCAN+U", "program": "dft", "energy_above_hull_meV_per_atom": 0, "magnetic_order": "antiferromagnetic"}, "notes_on_the_results": {"notes": ["Of the 13.0 that the ions add to the mean permittivity, 2.80 comes from the vibration at 75 cm⁻¹ (kinetic energy 58% Ba and 33% O), 1.43 from that at 128 cm⁻¹ (48% O, 35% Ba and 17% Co) and 1.29 from that at 111 cm⁻¹ (54% O and 37% Ba). The lowest vibration that adds 0.1 or more is at 57 cm⁻¹ (70% Ba, 16% O and 15% Co), and adds 0.84. The polar vibrations' mean frequency, weighted by what each adds and taken over inverse squares, is 104 cm⁻¹.", "The lowest optical vibration's kinetic energy is 78% Ba and 17% O, and the highest one's 97% O.", "The structure's symmetry forbids piezoelectricity.", "For comparison, the crystal was relaxed again and calculated wholly in PBEsol, with a U of 3.32 eV on Co. Its volume there is 2.7% smaller. Its gap on the k-mesh is then 1.13 eV. That gives a mean electronic permittivity of 5.28 and a static one of 18.9, with the lowest vibration at 47 cm⁻¹. That relaxation, and any run in PBEsol with phonons or Berry phases, count in this record's times, but not in its values."]}, "run_times": {"this_property": ["r²SCAN+U finite-difference Γ-point phonons with their ground state (56 atoms, 24 k-points, spin-polarised): 34 min on 16 vCPUs (AMD EPYC).", "r²SCAN+U single point with Berry-phase polarisation, 43 runs (56 atoms, 36 k-points, spin-polarised): 8.2 to 23 min each on 16 vCPUs (AMD EPYC), summing to 13 h.", "HSE06 single point (56 atoms, 9 k-points, spin-polarised): 2.0 min on 16 vCPUs (AMD EPYC).", "HSE06 DFPT permittivity and Born charges with their ground state (56 atoms, 9 k-points, further k-points of its own for the field's response, spin-polarised): 24 min on 32 vCPUs (AMD EPYC).", "PBEsol+U single point, 2 runs (56 atoms, spin-polarised): 22 s (12 k-points) and 47 s (48 k-points) on 16 vCPUs (AMD EPYC).", "PBEsol+U relaxation (56 atoms, 12 k-points, spin-polarised, 6 steps): 57 s on 16 vCPUs (AMD EPYC).", "PBEsol+U single point with band energies, 2 runs (56 atoms, 48 k-points, spin-polarised): 66 s (bands at 23 k-points) and 90 s (bands at 44 k-points) on 16 vCPUs (AMD EPYC).", "PBEsol+U DFPT Γ-point phonons, permittivity and Born charges with their ground state (56 atoms, 24 k-points, further k-points of its own for the field's response, spin-polarised): 22 min on 16 vCPUs (AMD EPYC).", "Together these used 242 vCPU-hours."]}}